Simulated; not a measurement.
{"formula": "NbRhP", "space_group": "Pnma", "property": "shifts of the vibrations at Γ with pressure", "method": {"name": "harmonic modes at Γ, from force constants by perturbation theory in r²SCAN, in cells with 2% less and more volume, with the shape and atoms relaxed", "program": "The DFT code, with our own scripts for the modes and their slopes", "known_error": "In our only test on a metal, Sb, the slope was nearly twice the measured one, while in 14 insulators without moments, half of 62 measured slopes, all under 10 cm⁻¹ per GPa, were met within 0.4."}, "notes": ["A Grüneisen parameter is −d ln ν/d ln V, and a slope is that times the frequency over the bulk modulus, both at zero pressure and 0 K.", "In our tests, two codes' Grüneisen parameters differed by up to 0.15 for lines above 170 cm⁻¹, and mostly by up to 0.4 for those from 90 to 150, and none under 90 was compared. For a line near 90 cm⁻¹ that pressure softens fast, they were −5.9 and −4.4.", "In our tests on 20 non-magnetic metals in r²SCAN, 1.5 times the k-points along each axis changed the highest line's Grüneisen parameter by 3% or less in 18, and by 10 and 14% in the other two.", "The k-points can move a metal's low modes far: in our tests a denser mesh raised one by half in one metal, and made a large imaginary one real in another.", "Wavevectors q are in the reciprocal axes of the conventional cell."], "caution": "Some of these results are doubtful; see the notes after them.", "structure": {"cell": {"a": 6.352, "b": 3.744, "c": 7.156}, "sites": [["Nb", "4c", 0.0304, 0.25, 0.1665], ["Rh", "4c", 0.1483, 0.25, 0.5612], ["P", "4c", 0.2653, 0.25, 0.874]], "relaxed_in": "r²SCAN", "starting_structure": "a calculated one from the Materials Project"}, "values": {"highest_mode_slope_cm-1_per_GPa": 3.1, "highest_mode_gruneisen_parameter": 1.9, "least_gruneisen_parameter_of_modes_from_50_cm-1": 1.7, "modes": [{"frequency_cm-1": 76, "symmetry": "B2g", "allowed_in": "Raman", "gruneisen_parameter": 7.2, "slope_cm-1_per_GPa": 2.3, "kinetic_energy_and_motion": "Rh 52%, Nb 39%"}, {"frequency_cm-1": 95, "symmetry": "B1u", "allowed_in": "infrared", "gruneisen_parameter": 3.1, "slope_cm-1_per_GPa": 1.2, "kinetic_energy_and_motion": "Rh 60%, Nb 37%"}, {"frequency_cm-1": 110, "symmetry": "B1g", "allowed_in": "Raman", "gruneisen_parameter": 4.0, "slope_cm-1_per_GPa": 1.8, "kinetic_energy_and_motion": "Nb 53%, Rh 47%"}, {"frequency_cm-1": 114, "symmetry": "Au", "allowed_in": "neither Raman nor infrared", "gruneisen_parameter": 2.3, "slope_cm-1_per_GPa": 1.1, "kinetic_energy_and_motion": "Rh 88%"}, {"frequency_cm-1": 130, "symmetry": "B3u", "allowed_in": "infrared", "gruneisen_parameter": 2.8, "slope_cm-1_per_GPa": 1.5, "kinetic_energy_and_motion": "Rh 71%, Nb 26%"}, {"frequency_cm-1": 131, "symmetry": "Ag", "allowed_in": "Raman", "gruneisen_parameter": 2.8, "slope_cm-1_per_GPa": 1.5, "kinetic_energy_and_motion": "Rh 80%, Nb 15%"}, {"frequency_cm-1": 139, "symmetry": "B3g", "allowed_in": "Raman", "gruneisen_parameter": 3.8, "slope_cm-1_per_GPa": 2.2, "kinetic_energy_and_motion": "Nb 61%, Rh 37%"}, {"frequency_cm-1": 147, "symmetry": "B2g", "allowed_in": "Raman", "gruneisen_parameter": 2.1, "slope_cm-1_per_GPa": 1.3, "kinetic_energy_and_motion": "Nb 48%, Rh 44%"}, {"frequency_cm-1": 154, "symmetry": "Au", "allowed_in": "neither Raman nor infrared", "gruneisen_parameter": 2.9, "slope_cm-1_per_GPa": 1.8, "kinetic_energy_and_motion": "Nb 98%"}, {"frequency_cm-1": 160, "symmetry": "Ag", "allowed_in": "Raman", "gruneisen_parameter": 1.7, "slope_cm-1_per_GPa": 1.1, "kinetic_energy_and_motion": "Rh 51%, Nb 31%, P 19%"}, {"frequency_cm-1": 166, "symmetry": "Ag", "allowed_in": "Raman", "gruneisen_parameter": 1.7, "slope_cm-1_per_GPa": 1.1, "kinetic_energy_and_motion": "Nb 65%, Rh 23%"}, {"frequency_cm-1": 174, "symmetry": "B2g", "allowed_in": "Raman", "gruneisen_parameter": 2.5, "slope_cm-1_per_GPa": 1.8, "kinetic_energy_and_motion": "Rh 60%, Nb 39%"}, {"frequency_cm-1": 175, "symmetry": "B1g", "allowed_in": "Raman", "gruneisen_parameter": 1.95, "slope_cm-1_per_GPa": 1.4, "kinetic_energy_and_motion": "Nb 42%, Rh 40%, P 17%"}, {"frequency_cm-1": 179, "symmetry": "B2u", "allowed_in": "infrared", "gruneisen_parameter": 2.84, "slope_cm-1_per_GPa": 2.1, "kinetic_energy_and_motion": "Nb 56%, Rh 43%"}, {"frequency_cm-1": 180, "symmetry": "B3u", "allowed_in": "infrared", "gruneisen_parameter": 2.32, "slope_cm-1_per_GPa": 1.7, "kinetic_energy_and_motion": "Nb 66%, Rh 29%"}, {"frequency_cm-1": 181, "symmetry": "B3g", "allowed_in": "Raman", "gruneisen_parameter": 2.14, "slope_cm-1_per_GPa": 1.6, "kinetic_energy_and_motion": "Rh 51%, Nb 38%"}, {"frequency_cm-1": 196, "symmetry": "B1u", "allowed_in": "infrared", "gruneisen_parameter": 2.25, "slope_cm-1_per_GPa": 1.8, "kinetic_energy_and_motion": "Nb 55%, Rh 38%"}, {"frequency_cm-1": 210, "symmetry": "B1u", "allowed_in": "infrared", "gruneisen_parameter": 2.29, "slope_cm-1_per_GPa": 2.0, "kinetic_energy_and_motion": "Nb 54%, Rh 45%"}, {"frequency_cm-1": 212, "symmetry": "B2g", "allowed_in": "Raman", "gruneisen_parameter": 2.2, "slope_cm-1_per_GPa": 1.9, "kinetic_energy_and_motion": "Nb 63%, Rh 32%"}, {"frequency_cm-1": 215, "symmetry": "Ag", "allowed_in": "Raman", "gruneisen_parameter": 1.92, "slope_cm-1_per_GPa": 1.7, "kinetic_energy_and_motion": "Nb 67%, Rh 30%"}, {"frequency_cm-1": 220, "symmetry": "B3u", "allowed_in": "infrared", "gruneisen_parameter": 2.08, "slope_cm-1_per_GPa": 1.9, "kinetic_energy_and_motion": "Rh 48%, Nb 46%"}, {"frequency_cm-1": 284, "symmetry": "B3u", "allowed_in": "infrared", "gruneisen_parameter": 2.53, "slope_cm-1_per_GPa": 2.9, "kinetic_energy_and_motion": "P 78%, Nb 20%"}, {"frequency_cm-1": 304, "symmetry": "Ag", "allowed_in": "Raman", "gruneisen_parameter": 2.46, "slope_cm-1_per_GPa": 3.1, "kinetic_energy_and_motion": "P 73%, Nb 18%; stretches Rh–P"}, {"frequency_cm-1": 310, "symmetry": "B2g", "allowed_in": "Raman", "gruneisen_parameter": 2.08, "slope_cm-1_per_GPa": 2.6, "kinetic_energy_and_motion": "P 83%; stretches Rh–P"}, {"frequency_cm-1": 333, "symmetry": "B1u", "allowed_in": "infrared", "gruneisen_parameter": 2.16, "slope_cm-1_per_GPa": 3.0, "kinetic_energy_and_motion": "P 90%; stretches Rh–P"}, {"frequency_cm-1": 336, "symmetry": "B2u", "allowed_in": "infrared", "gruneisen_parameter": 1.93, "slope_cm-1_per_GPa": 2.6, "kinetic_energy_and_motion": "P 85%; stretches Rh–P"}, {"frequency_cm-1": 345, "symmetry": "B3g", "allowed_in": "Raman", "gruneisen_parameter": 1.87, "slope_cm-1_per_GPa": 2.6, "kinetic_energy_and_motion": "P 86%; stretches Rh–P"}, {"frequency_cm-1": 346, "symmetry": "Au", "allowed_in": "neither Raman nor infrared", "gruneisen_parameter": 1.83, "slope_cm-1_per_GPa": 2.6, "kinetic_energy_and_motion": "P 90%; stretches Rh–P"}, {"frequency_cm-1": 352, "symmetry": "B1g", "allowed_in": "Raman", "gruneisen_parameter": 1.97, "slope_cm-1_per_GPa": 2.8, "kinetic_energy_and_motion": "P 82%; stretches Rh–P"}, {"frequency_cm-1": 353, "symmetry": "B3u", "allowed_in": "infrared", "gruneisen_parameter": 1.98, "slope_cm-1_per_GPa": 2.9, "kinetic_energy_and_motion": "P 94%; stretches Rh–P"}, {"frequency_cm-1": 353, "symmetry": "B1u", "allowed_in": "infrared", "gruneisen_parameter": 1.91, "slope_cm-1_per_GPa": 2.8, "kinetic_energy_and_motion": "P 85%; stretches Rh–P"}, {"frequency_cm-1": 360, "symmetry": "Ag", "allowed_in": "Raman", "gruneisen_parameter": 2.0, "slope_cm-1_per_GPa": 2.9, "kinetic_energy_and_motion": "P 89%; stretches Rh–P"}, {"frequency_cm-1": 394, "symmetry": "B2g", "allowed_in": "Raman", "gruneisen_parameter": 1.9, "slope_cm-1_per_GPa": 3.1, "kinetic_energy_and_motion": "P 95%; stretches Rh–P"}], "bulk_modulus_GPa": 244, "percent_change_of_axes_for_1_percent_of_volume": {"a": 0.43, "b": 0.29, "c": 0.28}}, "ground_state": {"method": "r²SCAN", "program": "dft", "energy_above_hull_meV_per_atom": 0, "magnetic_order": "none"}, "notes_on_the_results": {"notes": ["In frozen waves, with the same functional and other k-points, the mode nearest to the one at 76 cm⁻¹ lies at 87, so that frequency is doubtful.", "If it's really a metal, free electrons largely hide the infrared lines.", "Its harmonic spectrum, by frozen waves, has a mode of 39i cm⁻¹ at q = (1/2, 1/2, 0), so the crystal may distort at 0 K, and all of this is for the undistorted structure."]}, "run_times": {"this_property": ["r²SCAN relaxation in a fixed cell, 6 runs (12 atoms, 540 k-points): from 12 s (4 steps) to 25 s (5 steps) on 16 vCPUs (AMD EPYC), summing to 1.8 min.", "r²SCAN DFPT Γ-point phonons with their ground state, 3 runs (12 atoms, 540 k-points): 15 to 21 min each on 16 vCPUs (AMD EPYC), summing to 54 min.", "Together these used 15 vCPU-hours."]}}